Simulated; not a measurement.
{"formula": "Sc2(SeO3)3", "space_group": "P6_3/m", "property": "point defect", "of": {"defect": "Gd on Sc's site"}, "method": {"name": "HSE06 supercell at one k-point, with the atoms held where r²SCAN left them after a search in PBEsol, and corrected for its size, with the 4f electrons of Gd held in the core, as many as Gd³⁺ has", "program": "VASP 6.6.1, with our DFT code for the band gap and the permittivities, and pydefect 0.10.1 for the correction", "known_error": "This sort of defect wasn't checked systematically, but donors' levels deeper than 0.1 eV were 0.3 eV from measured ones on average, and anion vacancies' 0.5 eV; any level at which the 4f shell of Gd gains or loses an electron is missing, and so is any charge that needs one."}, "notes": ["Charges from +2 to −2 were calculated, in a supercell of 84 atoms whose images lie 11.2 Å apart. There, at one mean-value k-point, away from Γ, VASP relaxed 17 defect structures with PBEsol, and then, with r²SCAN, the best at each charge that the defect held. A relaxation stops, often at its first step in the second functional, once it is predicted to gain under 4 meV more in the first or 8 meV in the second, and that gain is counted. One that runs out of steps may have up to 50 meV left. The size correction (after Kumagai and Oba) uses a static permittivity of 7.5 to 9.1 by axis.", "An electron that might trap itself beside it wasn't sought.", "The remaining notes are on the crystal's structure and ground state.", "The gap in r²SCAN is typically 20 to 30% too narrow, by our tests."], "caution": "Some of these results are doubtful; see the notes after them.", "structure": {"cell": {"a": 8.187, "c": 7.671}, "sites": [["Sc", "4f", "1/3", "2/3", 0.0449], ["Se", "6h", 0.3018, 0.0319, 0.25], ["O", "6h", 0.1275, 0.509, 0.25], ["O", "12i", 0.1678, 0.7489, 0.5783]], "relaxed_in": "r²SCAN", "starting_structure": "a measured one from the Crystallography Open Database"}, "values": {"stable_charges": null, "transition_levels": null}, "ground_state": {"method": "r²SCAN", "program": "our DFT code", "energy_above_hull_meV_per_atom": 0, "magnetic_order": "none"}, "notes_on_the_results": {"notes": ["VASP then ran HSE06 on two of the defect's structures and on the perfect cell, with the atoms held. Those are the states that were stable in r²SCAN or might become so, and the hybrid hasn't tested any other charge. The valence-band top is the perfect cell's highest level, moved by r²SCAN's step from its k-point to the true top, and the gap of 5.7 eV is HSE06's by our DFT code.", "Its levels in HSE06 aren't settled, since the study in r²SCAN, with self-interaction taken out, traps a hole on it, and the hybrid binds it less than that study does, and by under 0.6 eV if at all, on a structure from that study.", "Counting from the valence-band top, the study from r²SCAN's energies, in the same gap, has (+1/0) at 0.85 eV. That study's energy at a charge of +1 isn't plain r²SCAN's, whose self-interaction tends to spread a carrier. The trapped hole's energy is taken from its orbital, as calculated in the same structure without that carrier. Not all of that study's levels are settled.", "These further numbers aren't settled. By HSE06's own states, at +1 and 0, (+1/0) lies 0.15 eV above the valence-band top."]}, "run_times": {"this_property": ["Our DFT code, r²SCAN single point (28 atoms, 3×3×3 k-mesh): 9 s on 4 vCPUs (Intel Xeon 6975P-C).", "Our DFT code, HSE06 single point with band energies (28 atoms, 3×3×3 k-mesh, bands at 1 k-point): 2.0 min on 16 vCPUs (Intel Xeon).", "Our DFT code, r²SCAN single point with band energies (28 atoms, 4×4×4 k-mesh, bands at 4 k-points): 30 s on 4 vCPUs (Intel Xeon).", "Our DFT code, r²SCAN DFPT Γ-point phonons, permittivity and Born charges with their ground state (28 atoms, 3×3×3 k-mesh, further k-points of its own for the field's response): 78 s on 16 vCPUs (AMD EPYC).", "pydefect, finite-size charge corrections, 20 runs: 2 to 3 s each on 4 vCPUs (AMD EPYC), summing to 45 s.", "Its runs, timed or not, include those on the perfect crystal, and the semilocal search for the defect's structures."]}}